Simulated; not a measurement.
{"formula": "TaPd5Ag2", "space_group": "I4/mmm", "property": "relaxed structure and formation energy", "method": {"name": "r²SCAN", "program": "dft", "known_error": "On alloys and other crystals with few anions or none in our tests, it missed measured formation enthalpies by 0.05 eV per atom and volumes by 1.5% on average. Its competing phases and elements may have used any of our builds. Put on one zero, their energies agreed within 0.13 meV per atom in nine of ten, but about one magnetic run in fifty ended in another state."}, "notes": ["A learned potential took the relaxation's first steps, and DFT finished it. No distortion of lower symmetry was looked for, except any that an order of spins or orbitals brings, so the crystal may be unstable against one.", "The values with spin–orbit coupling rest on a further run, with no atom moved. All the others leave it out.", "The hull is built from a list of measured and predicted phases of these elements, in the same method. Most of those were relaxed by a learned potential and then loosely by DFT, which in a few left the potential's cell as it was.", "In our tests the cohesive energies of 22 transition metals missed by 0.4 eV per atom on average, and a compound carries its elements' errors in proportion.", "The states at the Fermi level are averaged over about 0.1 eV.", "A label such as Pd1 counts that element's sites, in the structure's order.", "The formation energy is relative to bcc Ta, fcc Pd (ferromagnetic in r²SCAN, unlike the real metal; the moments lower that metal by about 10 meV per Pd atom) and fcc Ag.", "Our list of phases has no other structure of this formula, so none was compared."], "values": {"formation_energy_eV_per_atom": -0.309, "energy_above_hull_meV_per_atom": 0, "cohesive_energy_eV_per_atom": 4.58, "band_gap_eV": 0.0, "states_at_fermi_level_per_eV_per_atom": 0.34, "unenhanced_sommerfeld_coefficient_mJ_per_K2_per_mol_of_atoms": 0.81, "density_g_per_cm3": 12.32, "volume_Å3_per_atom": 15.65, "magnetic_order": "none", "formation_energy_with_spin_orbit_eV_per_atom": -0.309, "band_gap_with_spin_orbit_eV": 0.0, "states_at_fermi_level_with_spin_orbit_per_eV_per_atom": 0.34, "dimensions_of_bonding": 3, "is_polar": false, "nearest_neighbours_Å": {"Pd–Pd": 2.73, "Ta–Pd": 2.73, "Ag–Ag": 2.83}, "neighbours": {"Ta": "12 Pd (8 at 2.73 and 4 at 2.82 Å) [cuboctahedron]", "Pd1": "8 Pd at 2.73 Å and 4 Ta at 2.82 Å [cuboctahedron]", "Pd2": "2 Ta at 2.73 Å, 6 Pd (2 at 2.73 and 4 at 2.82 Å) and 4 Ag (2 at 2.84 and 2 at 2.91 Å) [cuboctahedron]", "Ag": "4 Ag at 2.83 Å and 8 Pd (4 at 2.84 and 4 at 2.91 Å) [cuboctahedron]"}, "shortest_distances_of_other_pairs_Å": {"Ta–Ag": 3.97, "Ta–Ta": 3.99}, "lowest_mixture_of_other_formulas": [{"formula": "TaPd6Ag", "space_group": "P4/mmm", "share_of_atoms": 0.5, "formation_energy_eV_per_atom": -0.334, "structure_is_from": "Alexandria"}, {"formula": "PdAg3", "space_group": "P4/mmm", "share_of_atoms": 0.25, "formation_energy_eV_per_atom": -0.075, "structure_is_by_analogy": true}, {"formula": "TaPd3", "space_group": "I4/mmm", "share_of_atoms": 0.25, "formation_energy_eV_per_atom": -0.481, "structure_is_from": "the Materials Project"}], "energy_above_that_mixture_meV_per_atom": -3}, "structure": {"cell": {"a": 3.995, "c": 15.693}, "sites": [["Ta", "2a", 0, 0, 0], ["Pd", "2b", 0, 0, 0.5], ["Pd", "8g", 0, 0.5, 0.1183], ["Ag", "4e", 0, 0, 0.2532]], "relaxed_in": "r²SCAN", "before_relaxation": {"source": "a guess, made by putting other elements into another crystal's structure, and relaxing or resizing it with learned potentials", "space_group": "I4/mmm", "cell": {"a": 3.989, "c": 15.779}, "sites": [["Ta", "2a", 0, 0, 0], ["Pd", "2b", 0, 0, 0.5], ["Pd", "8g", 0, 0.5, 0.1183], ["Ag", "4e", 0, 0, 0.2534]]}}, "notes_on_the_results": {"notes": ["The relaxed crystal is itself among the listed phases, one built by analogy with a form of TaPd₅Au₂.", "No lower state came from starting with parallel or opposed spins."]}, "run_times": {"relaxation_and_ground_state": ["The learned potential PET-MAD, first guess at the structure, which DFT may not use (8 atoms): 8 s on 4 vCPUs (Intel Xeon).", "r²SCAN single point, 9 runs (8 atoms): from 7 s (243 k-points, light settings) to 16 s (800 k-points) on 4 vCPUs (AMD EPYC), summing to 90 s.", "r²SCAN single point, 3 runs (16 atoms, spin-polarised, light settings): from 11 s (196 k-points) to 24 s (288 k-points) on 16 vCPUs (AMD EPYC), summing to 48 s.", "r²SCAN relaxation (8 atoms, 400 k-points, 6 steps): 21 s on 4 vCPUs (AMD EPYC).", "r²SCAN single point with band energies (8 atoms, 400 k-points, bands at 172 k-points): 25 s on 4 vCPUs (AMD EPYC).", "r²SCAN single point with density of states (8 atoms, 144 k-points, 1,152-point k-mesh for the density of states): 18 s on 4 vCPUs (AMD EPYC).", "r²SCAN+SOC single point with density of states (8 atoms, 144 k-points, 1,152-point k-mesh for the density of states): 16 s on 16 vCPUs (AMD EPYC).", "Together these used 28 vCPU-minutes."]}}